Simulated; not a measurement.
{"formula": "RbBe2InF8", "space_group": "C2/m", "property": "band gap", "method": {"name": "HSE06, without phonons or spin–orbit coupling, but for the values that name the coupling", "program": "dft"}, "notes": ["Coordinates of k are in the reciprocal axes of the conventional cell."], "structure": {"cell": {"a": 8.226, "b": 5.376, "c": 8.251, "beta": 95.32}, "sites": [["Rb", "2a", 0, 0, 0], ["Be", "4i", 0.3781, 0, 0.7068], ["In", "2c", 0, 0, 0.5], ["F", "4i", 0.2502, 0, 0.5525], ["F", "4i", 0.3123, 0, 0.8675], ["F", "8j", 0.0127, 0.263, 0.3165]], "relaxed_in": "r²SCAN", "starting_structure": "a calculated one from the Alexandria database"}, "values": {"band_gap_eV": 7.46, "gap_type": "indirect", "valence_top_at": "zone-boundary point k = (0, 0, 0.5)", "conduction_bottom_at": "Γ", "least_direct_gap_eV": 7.52, "least_direct_gap_at": "Γ", "band_gap_with_spin_orbit_eV": 7.45}, "ground_state": {"method": "r²SCAN", "program": "dft", "energy_above_hull_meV_per_atom": 19, "band_gap_eV": 6.01, "magnetic_order": "none"}, "notes_on_the_results": {"notes": ["The gap with spin–orbit coupling is HSE06's, less the 0.01 eV that the coupling takes from the gap in r²SCAN on this structure."], "on_the_method": {"known_error": "In our tests on 19 halides to which it gave over 6 eV, HSE06 was 2 eV narrower than the measured gap on average."}}, "run_times": {"this_property": ["HSE06 single point with band energies (12 atoms, 30 k-points, bands at 5 k-points): 7 s on 16 vCPUs (AMD EPYC).", "r²SCAN+SOC single point with band energies (12 atoms, 48 k-points, with a search for the band edges over many further k-points): 9 s on 16 vCPUs (Intel Xeon).", "Together these used 4.3 vCPU-minutes.", "Of these, the runs added for a study of the band edges with spin–orbit coupling (methods run: r²SCAN+SOC) used 2.4 vCPU-minutes.", "A calculation may also rest on runs that weren't added for it."]}}